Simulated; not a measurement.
{"formula": "Mg2SiO4", "space_group": "Pnma", "property": "point defect", "of": {"defect": "P on Si's site"}, "method": {"name": "DD-RSH-CAM supercell at one k-point, with the atoms held where r²SCAN left them after a search in PBEsol, and corrected for its size", "program": "VASP 6.6.1, with our DFT code for the band gap and the permittivities, and pydefect 0.10.1 for the correction", "known_error": "Seventeen donors' levels were 0.19 eV from measured ones on average, but the six deeper than 0.1 eV were 0.4 off and the worst 1.7."}, "notes": ["Charges from +1 to −1 were calculated, in a supercell of 112 atoms whose images lie 11.2 Å apart. There, at one mean-value k-point, away from Γ, VASP relaxed ten defect structures with PBEsol, and then, with r²SCAN, the best at each charge that the defect held. A relaxation stops, often at its first step in the second functional, once it is predicted to gain under 4 meV more in the first or 8 meV in the second, and that gain is counted. One that runs out of steps may have up to 50 meV left. The size correction (after Kumagai and Oba) uses a static permittivity of 6.7 to 7.2 by axis.", "VASP then ran DD-RSH-CAM on four of the defect's structures and on the perfect cell, with the atoms held. Those are the states that were stable in r²SCAN or might become so, and the hybrid hasn't tested any other charge. The valence-band top is the perfect cell's highest level, moved by r²SCAN's step from its k-point to the true top, and the gap of 9.1 eV is DD-RSH-CAM's by our DFT code. DD-RSH-CAM's share of exact exchange falls from 100% at short range to 37% at long range, which is the inverse of the crystal's electronic permittivity, and is half way between at 0.3 Å.", "Only the nearest neighbours are listed, so longer bonds may be left out.", "In our tests on nine oxides of Zn, Cd or main-group metals, DD-RSH-CAM's gap was always wider than the measured one, by 0.7 eV on average. So this gap may be too wide, and levels may lie nearer one edge or both than is given.", "The remaining notes are on the crystal's structure and ground state.", "The gap in r²SCAN is typically 20 to 30% too narrow, by our tests."], "caution": "Some of these results are doubtful; see the notes after them.", "structure": {"cell": {"a": 10.184, "b": 5.974, "c": 4.752}, "sites": [["Mg", "4a", 0, 0, 0], ["Mg", "4c", 0.2232, 0.25, 0.4913], ["Si", "4c", 0.4062, 0.25, 0.9259], ["O", "4c", 0.0535, 0.25, 0.7221], ["O", "4c", 0.4085, 0.25, 0.2659], ["O", "8d", 0.163, 0.5326, 0.2764]], "relaxed_in": "r²SCAN", "starting_structure": "a measured one from the Crystallography Open Database"}, "values": {"host_band_gap_eV": 9.11, "stable_charges": [1, -1], "transition_levels": [{"charges": "+1/-1", "above_valence_band_eV": 7.64, "below_conduction_band_eV": 1.47}]}, "ground_state": {"method": "r²SCAN", "program": "our DFT code", "energy_above_hull_meV_per_atom": 0, "magnetic_order": "none"}, "notes_on_the_results": {"notes": ["As the Fermi level rises through the gap, the defect's charge goes from +1 to −1. (+1/−1) lies 7.64 eV above the valence-band top and 1.47 eV below the conduction-band bottom. It takes more than one electron at once (negative U), and there the charge 0 lies 0.78 eV higher.", "Counting from the valence-band top, the study from r²SCAN's energies, in HSE06's gap of 6.7 eV, has (+1/0) at 5.24 eV; (0/−1) unsettled at 6.25 eV. That puts (+1/0) 1.46 eV below HSE06's conduction-band bottom. That study's energy at a charge of 0 isn't plain r²SCAN's, whose self-interaction tends to spread a carrier. The trapped electron's energy is taken from its orbital, as calculated in the same structure without that carrier. Not all of that study's levels are settled.", "At a charge of +1, it has 4 O at 1.53 to 1.57 Å, where Si had 4 O at 1.62 to 1.66 Å. At a charge of −1, it has 3 O at 1.62 Å, where Si had 4 O at 1.62 to 1.66 Å (of which 1 O is now 3.10 Å away), and lies 0.9 Å off the site.", "With self-interaction taken out, the study in r²SCAN traps an electron 1.46 eV from the conduction-band bottom, at a charge of 0. Methods can differ by half an eV or more on such a carrier, even on one structure.", "The remaining notes are on the crystal's structure and ground state.", "Only estimates put some other structures of this formula higher, so one may still be lower. They rest partly on a stored DFT result in ABINIT's r²SCAN, shifted by a fit to the scale of our DFT code's r²SCAN, and partly on structures that a learned potential relaxed, and DFT didn't."]}, "run_times": {"this_property": ["Our DFT code, r²SCAN DFPT permittivity and Born charges with their ground state (28 atoms, 36 k-points, further k-points of its own for the field's response): 21 s on 16 vCPUs (AMD EPYC).", "Our DFT code, RPA@r²SCAN dielectric matrix at one q-point with its ground state (28 atoms, 2 k-points, 1,206 empty bands, 150 eV screening cutoff): 28 s on 16 vCPUs (AMD EPYC).", "Our DFT code, DD-RSH-CAM single point (28 atoms, 16 k-points): 45 s on 16 vCPUs (AMD EPYC).", "Our DFT code, r²SCAN single point (28 atoms, 36 k-points): 11 s on 4 vCPUs (AMD EPYC).", "Our DFT code, HSE06 single point (28 atoms, 16 k-points): 35 s on 16 vCPUs (AMD EPYC).", "Our DFT code, r²SCAN single point with band energies (28 atoms, 90 k-points, bands at 4 k-points): 19 s on 4 vCPUs (AMD EPYC).", "Our DFT code, r²SCAN DFPT Γ-point phonons, permittivity and Born charges with their ground state (28 atoms, 36 k-points, further k-points of its own for the field's response): 73 s on 16 vCPUs (Intel Xeon).", "pydefect, finite-size charge corrections, 14 runs: 2 to 3 s each on 4 vCPUs, summing to 32 s.", "Its runs, timed or not, include those on the perfect crystal, and the semilocal search for the defect's structures."]}}